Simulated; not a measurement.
{"formula": "Sr2Ag2Al", "space_group": "C2/m", "property": "relaxed structure and formation energy", "method": {"name": "r²SCAN", "program": "dft", "known_error": "On alloys and other crystals with few anions or none in our tests, it missed measured formation enthalpies by 0.05 eV per atom and volumes by 1.5% on average. Its competing phases and elements may have used any of our builds. Put on one zero, their energies agreed within 0.13 meV per atom in nine of ten, but about one magnetic run in fifty ended in another state."}, "notes": ["A learned potential took the relaxation's first steps, and DFT finished it. No distortion of lower symmetry was looked for, except any that an order of spins or orbitals brings, so the crystal may be unstable against one.", "The hull is built from a list of measured and predicted phases of these elements, in the same method. Most of those were relaxed by a learned potential and then loosely by DFT, which in a few left the potential's cell as it was.", "In our tests the cohesive energies of 22 transition metals missed by 0.4 eV per atom on average, and a compound carries its elements' errors in proportion.", "The states at the Fermi level are averaged over about 0.1 eV.", "A label such as Sr1 counts that element's sites, in the structure's order.", "The formation energy is relative to fcc Sr (ferromagnetic in r²SCAN, unlike the real metal; the moments lower that metal by about 8 meV per Sr atom), fcc Ag and fcc Al."], "structure": {"cell": {"a": 11.926, "b": 4.667, "c": 11.455, "beta": 118.55}, "sites": [["Sr", "4i", 0.0027, 0, 0.3336], ["Sr", "4i", 0.1917, 0, 0.1156], ["Ag", "4i", 0.351, 0, 0.44], ["Ag", "4i", 0.5021, 0, 0.1258], ["Al", "4i", 0.2728, 0, 0.6282]], "relaxed_in": "r²SCAN", "before_relaxation": {"source": "a calculated one from the Alexandria database", "space_group": "C2/m", "cell": {"a": 11.916, "b": 4.684, "c": 11.582, "beta": 118.39}, "sites": [["Sr", "4i", 0.0024, 0, 0.3337], ["Sr", "4i", 0.1916, 0, 0.1143], ["Ag", "4i", 0.3504, 0, 0.4395], ["Ag", "4i", 0.4992, 0, 0.1255], ["Al", "4i", 0.2756, 0, 0.6304]]}}, "values": {"formation_energy_eV_per_atom": -0.262, "energy_above_hull_meV_per_atom": 32, "cohesive_energy_eV_per_atom": 2.85, "band_gap_eV": 0.0, "states_at_fermi_level_per_eV_per_atom": 0.61, "unenhanced_sommerfeld_coefficient_mJ_per_K2_per_mol_of_atoms": 1.43, "density_g_per_cm3": 4.96, "volume_Å3_per_atom": 28.0, "magnetic_order": "none", "dimensions_of_bonding": 3, "is_polar": false, "nearest_neighbours_Å": {"Ag–Al": 2.67, "Sr–Ag": 3.27}, "neighbours": {"Sr1": "7 Ag at 3.30 to 3.73 Å, 4 Al (1 at 3.37, 2 at 3.42 and 1 at 3.52 Å) and 4 Sr (1 at 3.84, 2 at 4.07 and 1 at 4.09 Å)", "Sr2": "6 Ag at 3.27 to 3.65 Å, 2 Al at 3.61 Å and 6 Sr at 4.04 to 4.23 Å", "Ag1": "3 Al (2 at 2.67 and 1 at 2.73 Å), 1 Ag at 3.14 Å and 5 Sr (1 at 3.27, 2 at 3.30 and 2 at 3.51 Å)", "Ag2": "1 Al at 2.81 Å, 1 Ag at 2.86 Å (Al–Ag–Ag 124°) and 7 Sr at 3.29 to 3.65 Å", "Al": "4 Ag (2 at 2.67, 1 at 2.73 and 1 at 2.81 Å), 6 Sr at 3.37 to 3.61 Å and 2 Al at 3.58 Å"}, "lowest_mixture_of_other_formulas": [{"formula": "SrAg", "space_group": "Pnma", "share_of_atoms": 0.64, "formation_energy_eV_per_atom": -0.289, "structure_is_from": "the Materials Project"}, {"formula": "SrAg2Al3", "space_group": "P6/mmm", "share_of_atoms": 0.24, "formation_energy_eV_per_atom": -0.302, "structure_is_from": "Alexandria"}, {"formula": "SrAl2", "space_group": "Imma", "share_of_atoms": 0.12, "formation_energy_eV_per_atom": -0.3, "structure_is_from": "the Materials Project"}], "energy_above_that_mixture_meV_per_atom": 32}, "notes_on_the_results": {"notes": ["Another structure of this formula, one from Alexandria in space group Immm, lies 26 meV per atom below the crystal. That structure has a formation energy of −0.287 eV per atom and 27.1 Å³ per atom, and is listed with 5 atoms in its primitive cell. On its own mesh of k-points, that structure's gap is zero in r²SCAN.", "No lower state came from starting with parallel spins."]}, "run_times": {"relaxation_and_ground_state": ["The learned potential PET-MAD, first guess at the structure, which DFT may not use (10 atoms): 11 s on 4 vCPUs (AMD EPYC).", "r²SCAN single point, 2 runs (10 atoms): 15 s (128 k-points, light settings) and 1.7 min (40 k-points, spin-polarised) on 4 vCPUs (Intel Xeon).", "r²SCAN single point, 3 runs (10 atoms): from 13 s (128 k-points, spin-polarised, light settings) to 21 s (450 k-points) on 16 vCPUs, summing to 52 s.", "r²SCAN relaxation (10 atoms, 162 k-points, 5 steps): 21 s on 16 vCPUs (Intel Xeon).", "r²SCAN single point with band energies (10 atoms, 196 k-points, bands at 252 k-points): 23 s on 16 vCPUs (Intel Xeon).", "Together these used 34 vCPU-minutes."]}}